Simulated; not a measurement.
{"series": "Cr adatoms at steps of Au", "what_changes": "the step", "about": "These values are gathered from the members' own records, and the series may have further members that aren't given here. A pair of members is compared in the methods that have both. The methods disagree on it if two put it in opposite orders, each by more than any stated margin, and it's otherwise too close to tell if one is within that margin. Signs are counted likewise. A percentage is null where the mean size is within the margin. Agreement between methods doesn't show that they're right.", "quantities": [{"quantity": "barrier for hopping along the step's foot, in eV", "methods_and_checks": ["Plane-wave PAW in the DFT code. Sites and paths were searched on a learned potential that was corrected to each member's first method, and were converged in every semilocal one, while any hybrid's values are single points. The steps lie only four to six rows apart, and wider terraces weren't tried. That, the slab's thinness and its k-mesh can each move a small value by a large part of itself. A barrier for hopping is the highest saddle on the lowest route that was found from the adatom's lowest site to a copy of it, less that site's energy. Against 5 measured barriers along steps, r²SCAN+rVV10's median error is 35% (0.27 eV), and against 10 measured Ehrlich–Schwoebel barriers it is 0.15 eV (120% of their mean size), with 0.68 eV the worst. PBEsol's are 39% and 136%, and RPBE's 30% and 98%. Always guessing the median measured value would err by 18% and 0.05 eV (44%), so both miss our marks. It was noticed afterwards that one measured descent probably counts from a trap at the step's brink. Counted so, r²SCAN+rVV10's median error falls to 0.10 eV (85%), which still misses. Real steps have kinks, at which descent can be easier."], "members": [{"member": "a B step (with a triangular microfacet) of Au(111)", "r²SCAN+rVV10": 0.308, "PBEsol": 0.332, "RPBE": 0.27}, {"member": "a close-packed step of Au(100)", "r²SCAN+rVV10": 0.425, "PBEsol": 0.5, "RPBE": 0.395}, {"member": "an A step (with a square microfacet) of Au(111)", "r²SCAN+rVV10": 0.436, "PBEsol": 0.519, "RPBE": 0.44}], "agreement": {"margin": 0.02, "all methods": {"on_each_member's_sign": {"agree": 3, "disagree": 0}, "on_each_pair's_order": {"agree": 2, "disagree": 0, "too_close_to_tell": 1}}, "PBEsol against r²SCAN+rVV10": {"on_each_member's_sign": {"agree": 3, "disagree": 0}, "on_each_pair's_order": {"agree": 2, "disagree": 0, "too_close_to_tell": 1}, "mean_difference": 0.0607, "mean_absolute_difference_as_percent_of_the_mean_size": 15.6, "mean_absolute_difference_in_changes_between_members_as_percent_of_their_mean_size": 46.1}, "RPBE against r²SCAN+rVV10": {"on_each_member's_sign": {"agree": 3, "disagree": 0}, "on_each_pair's_order": {"agree": 2, "disagree": 0, "too_close_to_tell": 1}, "mean_difference": -0.0213, "mean_absolute_difference_as_percent_of_the_mean_size": 6.2, "mean_absolute_difference_in_changes_between_members_as_percent_of_their_mean_size": 32.8}}}, {"quantity": "Ehrlich–Schwoebel barrier, by a hop, in eV", "methods_and_checks": ["Plane-wave PAW in the DFT code. Sites and paths were searched on a learned potential that was corrected to each member's first method, and were converged in every semilocal one, while any hybrid's values are single points. The steps lie only four to six rows apart, and wider terraces weren't tried. That, the slab's thinness and its k-mesh can each move a small value by a large part of itself. An Ehrlich–Schwoebel barrier is the descent's saddle less that of the terrace's hop. Against 5 measured barriers along steps, r²SCAN+rVV10's median error is 35% (0.27 eV), and against 10 measured Ehrlich–Schwoebel barriers it is 0.15 eV (120% of their mean size), with 0.68 eV the worst. PBEsol's are 39% and 136%, and RPBE's 30% and 98%. Always guessing the median measured value would err by 18% and 0.05 eV (44%), so both miss our marks. It was noticed afterwards that one measured descent probably counts from a trap at the step's brink. Counted so, r²SCAN+rVV10's median error falls to 0.10 eV (85%), which still misses. Real steps have kinks, at which descent can be easier."], "members": [{"member": "a B step (with a triangular microfacet) of Au(111)", "r²SCAN+rVV10": 0.329, "PBEsol": 0.346, "RPBE": 0.281}, {"member": "a close-packed step of Au(100)", "r²SCAN+rVV10": 0.25, "PBEsol": 0.252, "RPBE": 0.167}, {"member": "an A step (with a square microfacet) of Au(111)", "r²SCAN+rVV10": 0.33, "PBEsol": 0.35, "RPBE": 0.267}], "agreement": {"margin": 0.02, "all methods": {"on_each_member's_sign": {"agree": 3, "disagree": 0}, "on_each_pair's_order": {"agree": 2, "disagree": 0, "too_close_to_tell": 1}}, "PBEsol against r²SCAN+rVV10": {"on_each_member's_sign": {"agree": 3, "disagree": 0}, "on_each_pair's_order": {"agree": 2, "disagree": 0, "too_close_to_tell": 1}, "mean_difference": 0.013, "mean_absolute_difference_as_percent_of_the_mean_size": 4.3, "mean_absolute_difference_in_changes_between_members_as_percent_of_their_mean_size": 22.5}, "RPBE against r²SCAN+rVV10": {"on_each_member's_sign": {"agree": 3, "disagree": 0}, "on_each_pair's_order": {"agree": 2, "disagree": 0, "too_close_to_tell": 1}, "mean_difference": -0.0647, "mean_absolute_difference_as_percent_of_the_mean_size": 21.3, "mean_absolute_difference_in_changes_between_members_as_percent_of_their_mean_size": 43.7}}}, {"quantity": "Ehrlich–Schwoebel barrier, by exchange, in eV", "methods_and_checks": ["Plane-wave PAW in the DFT code. Sites and paths were searched on a learned potential that was corrected to each member's first method, and were converged in every semilocal one, while any hybrid's values are single points. The steps lie only four to six rows apart, and wider terraces weren't tried. That, the slab's thinness and its k-mesh can each move a small value by a large part of itself. An Ehrlich–Schwoebel barrier is the descent's saddle less that of the terrace's hop. Against 5 measured barriers along steps, r²SCAN+rVV10's median error is 35% (0.27 eV), and against 10 measured Ehrlich–Schwoebel barriers it is 0.15 eV (120% of their mean size), with 0.68 eV the worst. PBEsol's are 39% and 136%, and RPBE's 30% and 98%. Always guessing the median measured value would err by 18% and 0.05 eV (44%), so both miss our marks. It was noticed afterwards that one measured descent probably counts from a trap at the step's brink. Counted so, r²SCAN+rVV10's median error falls to 0.10 eV (85%), which still misses. Real steps have kinks, at which descent can be easier."], "members": [{"member": "a B step (with a triangular microfacet) of Au(111)", "r²SCAN+rVV10": 0.069, "PBEsol": 0.052, "RPBE": -0.004}, {"member": "a close-packed step of Au(100)", "r²SCAN+rVV10": -0.287, "PBEsol": -0.391, "RPBE": -0.455}, {"member": "an A step (with a square microfacet) of Au(111)", "r²SCAN+rVV10": 0.085, "PBEsol": 0.06, "RPBE": -0.038}], "agreement": {"margin": 0.02, "all methods": {"on_each_member's_sign": {"agree": 1, "disagree": 1, "too_close_to_tell": 1}, "on_each_pair's_order": {"agree": 2, "disagree": 0, "too_close_to_tell": 1}}, "PBEsol against r²SCAN+rVV10": {"on_each_member's_sign": {"agree": 3, "disagree": 0}, "on_each_pair's_order": {"agree": 2, "disagree": 0, "too_close_to_tell": 1}, "mean_difference": -0.0487, "mean_absolute_difference_as_percent_of_the_mean_size": 33.1, "mean_absolute_difference_in_changes_between_members_as_percent_of_their_mean_size": 23.4}, "RPBE against r²SCAN+rVV10": {"on_each_member's_sign": {"agree": 1, "disagree": 1, "too_close_to_tell": 1}, "on_each_pair's_order": {"agree": 2, "disagree": 0, "too_close_to_tell": 1}, "mean_difference": -0.121, "mean_absolute_difference_as_percent_of_the_mean_size": 82.5, "mean_absolute_difference_in_changes_between_members_as_percent_of_their_mean_size": 25.5}}}, {"quantity": "energy at the step's foot, from the terrace, in eV", "methods_and_checks": ["Plane-wave PAW in the DFT code. Sites and paths were searched on a learned potential that was corrected to each member's first method, and were converged in every semilocal one, while any hybrid's values are single points. The steps lie only four to six rows apart, and wider terraces weren't tried. That, the slab's thinness and its k-mesh can each move a small value by a large part of itself. It is negative where the step's foot binds the adatom more strongly than the terrace does. It wasn't checked against measurements."], "members": [{"member": "a B step (with a triangular microfacet) of Au(111)", "PBEsol": -0.77, "RPBE": -0.546}, {"member": "a close-packed step of Au(100)", "r²SCAN+rVV10": -0.302, "PBEsol": -0.306, "RPBE": -0.226}, {"member": "an A step (with a square microfacet) of Au(111)", "r²SCAN+rVV10": -0.797, "PBEsol": -0.861, "RPBE": -0.668}], "agreement": {"margin": 0.02, "all methods": {"on_each_member's_sign": {"agree": 3, "disagree": 0}, "on_each_pair's_order": {"agree": 3, "disagree": 0}}, "RPBE against PBEsol": {"on_each_member's_sign": {"agree": 3, "disagree": 0}, "on_each_pair's_order": {"agree": 3, "disagree": 0}, "mean_difference": 0.166, "mean_absolute_difference_as_percent_of_the_mean_size": 25.7, "mean_absolute_difference_in_changes_between_members_as_percent_of_their_mean_size": 25.9}, "r²SCAN+rVV10 against PBEsol": {"on_each_member's_sign": {"agree": 2, "disagree": 0}, "on_each_pair's_order": {"agree": 1, "disagree": 0}, "mean_difference": 0.034, "mean_absolute_difference_as_percent_of_the_mean_size": 5.8, "mean_absolute_difference_in_changes_between_members_as_percent_of_their_mean_size": 10.8}}}, {"quantity": "adsorption energy at the step's foot, in eV", "methods_and_checks": ["Plane-wave PAW in the DFT code. Sites and paths were searched on a learned potential that was corrected to each member's first method, and were converged in every semilocal one, while any hybrid's values are single points. The steps lie only four to six rows apart, and wider terraces weren't tried. That, the slab's thinness and its k-mesh can each move a small value by a large part of itself. An adsorption energy is from the clean slab and the free atom, and is negative where the atom binds. Against 26 measured adsorption energies of metal atoms, nearly all on metals, r²SCAN+rVV10's median error is 26% (0.53 eV; always guessing the measured median gives 15%), and it binds too strongly in 21. That misses our mark of 10%."], "members": [{"member": "a B step (with a triangular microfacet) of Au(111)", "r²SCAN+rVV10": -3.246, "PBEsol": -3.464, "RPBE": -2.608}, {"member": "a close-packed step of Au(100)", "r²SCAN+rVV10": -3.274, "PBEsol": -3.515, "RPBE": -2.647}, {"member": "an A step (with a square microfacet) of Au(111)", "r²SCAN+rVV10": -3.293, "PBEsol": -3.517, "RPBE": -2.686}], "agreement": {"margin": 0.02, "all methods": {"on_each_member's_sign": {"agree": 3, "disagree": 0}, "on_each_pair's_order": {"agree": 2, "disagree": 0, "too_close_to_tell": 1}}, "PBEsol against r²SCAN+rVV10": {"on_each_member's_sign": {"agree": 3, "disagree": 0}, "on_each_pair's_order": {"agree": 2, "disagree": 0, "too_close_to_tell": 1}, "mean_difference": -0.228, "mean_absolute_difference_as_percent_of_the_mean_size": 7.0, "mean_absolute_difference_in_changes_between_members_as_percent_of_their_mean_size": 48.9}, "RPBE against r²SCAN+rVV10": {"on_each_member's_sign": {"agree": 3, "disagree": 0}, "on_each_pair's_order": {"agree": 2, "disagree": 0, "too_close_to_tell": 1}, "mean_difference": 0.624, "mean_absolute_difference_as_percent_of_the_mean_size": 19.1, "mean_absolute_difference_in_changes_between_members_as_percent_of_their_mean_size": 66.0}}}]}